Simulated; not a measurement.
{"material": "amorphous SiO₂/largely crystalline HfO₂ with an oxide layer of 75% Sc and 25% P", "family": "dipole layers between amorphous silica and largely crystalline hafnia", "design": {"dopant": "P", "codopant": "Sc", "share": 75}, "added_cations_1e14_per_cm2": {"P": 1.81, "Sc": 5.44}, "method": "Learned potentials made this structure. NEP89 quenched the two films, and PET-MAD relaxed them, and then, with every mass set to 25 u, melted the middle of the stack at 5000 K, held it at 3200 K for 4.5 ps, cooled it to 1400 K in 9 ps and then to 100 K, and relaxed it. r²SCAN at 500 eV (PAW, Γ point, dipole correction) then relaxed it for up to 12 steps, towards 0.12 eV/Å. Atoms tagged 0 stayed where the potentials put them, and those tagged 2 moved as one body. The undoped stacks' and crystalline oxides' values were calculated beforehand in the DFT code, with the same PAW files. A threshold shift is the vacuum step of a blank, which is the same stack with a layer of HfO₂, less this stack's. In trials with P alone, no chain of bonds joined the silica to the hafnia in 3 of 16 cells. The shift of such a cell is that of two separate faces with the oxide between them, and not of a bonded gate stack.", "check_against_measurements": "This method missed its check: for six elements, differences between mean shifts were 0.32 V off, where 0.25 was allowed and predicting no change gives 0.44. That supports a large change's direction, and not its size. The other quantities are unchecked. No measured shift was compared for P. Measured with Sc alone, in other stacks: −0.05 V for a whole film of its oxide, with fixed charge taken out (Adachi et al., ECS Transactions 11(4), 157, 2007).", "limits": "There is no silicon channel, gate metal or fixed charge, and the layer was put at the interface by hand. The potentials have no explicit long-range electrostatics. PET-MAD's energies favour large dipoles more than r²SCAN's do, so it probably exaggerates differences between layers. The slab's free faces can set its gap. The melt's height is fixed by an assumed volume for each oxide, which the added thickness mostly repeats.", "note": "This is one small glass. Its step scatters from glass to glass by 0.6 to 1.2 V, depending on the layer, so only the mean of many is a prediction. A state's shares are as the DFT code divides it among the atoms, and another division would give other shares.", "zero_of_the_shifts": "The blank only adds HfO₂ to HfO₂, which should shift nothing, yet its vacuum step lies 0.26 ± 0.05 V from that of the stack with no layer, for an unknown cause. So the zero of these shifts is unsure by about that much, and those from the blank were mostly more negative than the measured ones. This layer's mean shift is negative from the blank and positive from the stack with no layer, so the calculation doesn't show which way it moves a threshold.", "threshold_shift_of_all_cells_V": {"mean": -0.219, "standard_error": 0.077, "cells": 128, "mean_from_the_stack_with_no_layer": 0.046}, "r2SCAN": {"vacuum_step_hafnia_less_silica_eV": -0.469, "slab_gap_eV": 4.155, "highest_filled_state_shares": {"Si": 0.0, "O": 0.96, "Hf": 0.04, "P": 0.0, "Sc": 0.0}, "lowest_empty_state_shares": {"Si": 0.12, "O": 0.53, "Hf": 0.18, "P": 0.01, "Sc": 0.15}, "threshold_shift_V": -1.553, "largest_force_left_eV_per_angstrom": 0.471, "dopants": {"P": {"effective_coordination_number": 3.96, "oxygen_bond_angstrom": 1.533, "share_of_its_oxygens_on_Si": 0.5, "share_of_its_oxygens_on_Hf": 0.25}, "Sc": {"effective_coordination_number": 5.3, "oxygen_bond_angstrom": 2.107, "share_of_its_oxygens_on_Si": 0.16, "share_of_its_oxygens_on_Hf": 0.68}}, "Si_O_Si_bridges": 43, "oxygens_on_one_Si": 10, "O_O_bonds": 0}, "structure_from_the_learned_potentials": {"cell_angstrom": [10.5, 10.5, 29.0], "elements": "Si O Si O Si O Si Si O O O Si O Si O O O Si O O O O Si O Si O O O O Si O O O O O O Si Si Si Si Si O O O O O Si O O O O O O O O O Si O O O Si Si O O O Si O Si O O Si Si O O Hf Hf O O Hf O Hf O O O O Hf Hf O Hf O Hf O O Hf O O O O O Hf O Hf O O O O Hf O O O O Hf O O Hf O O Hf Hf O O Hf O Hf Hf O Hf O O O Hf O O O Hf O O O O O O Hf Hf O O P Sc O Sc P Sc O Sc O O O O O O O O O Sc O O Sc", "tags": "0101000011111101111111011001100100101110100001111000001000010100110100101212211221211221122211122111212111112212111122111222121212212212221212221111111111111111111111", "positions_angstrom": [[3.743, 9.258, 7.235], [4.0, 6.408, 10.97], [0.996, 9.025, 6.394], [4.974, 7.383, 15.785], [5.669, 6.847, 7.401], [3.729, 0.395, 7.448], [1.188, 6.043, 6.074], [9.689, 3.949, 5.843], [5.548, 7.564, 12.702], [1.236, 7.688, 10.38], [7.448, 3.987, 12.398], [8.737, 1.408, 9.32], [1.827, 9.954, 10.507], [0.837, 4.054, 11.247], [6.398, 7.084, 8.826], [7.923, 8.813, 12.332], [3.572, 3.824, 10.35], [7.179, 7.352, 12.558], [0.449, 4.67, 9.804], [8.687, 2.763, 10.27], [4.852, 4.515, 12.537], [9.96, 4.309, 12.117], [3.985, 4.706, 6.196], [9.182, 1.921, 12.834], [5.025, 0.014, 11.484], [5.349, 4.508, 5.27], [6.988, 3.467, 7.103], [6.589, 0.106, 11.055], [2.799, 8.122, 12.52], [10.188, 5.199, 8.508], [9.614, 4.097, 7.47], [1.429, 9.932, 18.106], [8.946, 6.193, 8.793], [3.477, 3.138, 6.434], [2.051, 4.896, 12.018], [4.702, 2.614, 8.516], [3.565, 4.957, 11.48], [7.932, 9.676, 10.951], [4.517, 2.563, 10.076], [4.295, 1.884, 7.131], [8.837, 3.172, 11.866], [2.595, 9.152, 6.086], [4.532, 5.652, 7.446], [8.241, 4.316, 5.137], [0.747, 9.041, 8.004], [1.105, 2.492, 11.117], [1.512, 8.73, 11.672], [8.145, 8.613, 9.745], [9.06, 0.284, 10.492], [8.18, 1.117, 6.099], [0.695, 7.567, 5.727], [9.844, 1.242, 8.108], [0.072, 10.287, 5.905], [0.232, 5.026, 5.256], [0.462, 9.424, 12.612], [2.716, 5.594, 5.67], [6.854, 4.629, 5.952], [5.634, 1.477, 6.319], [7.288, 1.22, 8.51], [4.145, 1.14, 10.696], [9.772, 1.103, 6.457], [5.286, 1.133, 14.352], [5.046, 8.304, 6.898], [3.22, 8.6, 8.628], [7.519, 6.525, 11.158], [7.806, 7.032, 9.622], [6.85, 6.189, 6.462], [1.735, 8.828, 9.28], [0.929, 5.877, 7.685], [10.278, 2.436, 5.659], [4.232, 7.783, 11.811], [7.044, 1.832, 7.014], [6.516, 0.399, 15.062], [3.002, 3.083, 21.85], [5.429, 1.338, 18.722], [1.754, 6.575, 23.436], [5.857, 4.83, 23.86], [4.14, 6.618, 18.315], [2.771, 10.051, 19.697], [0.607, 4.826, 23.863], [1.754, 3.077, 23.436], [6.848, 10.491, 17.973], [8.252, 3.077, 21.85], [9.863, 0.861, 16.209], [9.044, 3.622, 17.921], [9.666, 8.325, 22.332], [7.004, 3.078, 23.437], [5.9, 2.946, 10.911], [2.582, 3.015, 19.687], [0.609, 8.326, 23.857], [4.416, 8.329, 22.332], [5.531, 10.079, 22.047], [4.135, 8.297, 20.216], [5.445, 4.804, 18.522], [6.636, 6.608, 18.021], [0.609, 1.328, 23.859], [8.251, 6.58, 21.85], [9.384, 1.425, 19.919], [1.636, 4.852, 19.429], [8.021, 10.477, 16.337], [3.05, 4.831, 23.808], [6.908, 6.892, 15.847], [0.28, 6.574, 22.047], [4.198, 1.784, 15.326], [6.973, 8.406, 19.826], [1.412, 2.844, 17.717], [8.176, 6.534, 19.654], [7.908, 8.543, 16.076], [0.282, 3.078, 22.046], [3.0, 10.077, 21.849], [9.62, 6.558, 18.18], [9.666, 4.826, 22.333], [3.988, 2.864, 18.227], [6.51, 3.053, 18.316], [8.073, 10.132, 19.745], [9.461, 8.308, 20.199], [8.301, 1.331, 23.808], [1.753, 10.076, 23.433], [0.208, 8.288, 18.526], [4.098, 1.333, 20.253], [6.885, 4.928, 19.941], [9.667, 1.328, 22.332], [5.858, 1.328, 23.862], [7.002, 6.578, 23.435], [8.061, 3.168, 19.766], [3.051, 8.328, 23.807], [2.724, 6.557, 19.77], [3.05, 1.329, 23.801], [9.329, 9.844, 18.152], [8.298, 4.829, 23.805], [4.416, 4.829, 22.333], [9.332, 4.8, 20.265], [8.302, 8.328, 23.808], [8.25, 10.079, 21.851], [3.378, 6.35, 16.466], [5.53, 3.078, 22.048], [3.001, 6.578, 21.85], [5.859, 8.33, 23.859], [6.846, 1.307, 20.146], [0.278, 10.077, 22.046], [1.603, 8.242, 20.001], [4.418, 1.328, 22.331], [7.004, 10.078, 23.437], [5.53, 6.58, 22.045], [4.136, 4.79, 20.138], [6.003, 3.482, 12.358], [0.267, 1.082, 18.201], [1.697, 6.915, 17.687], [10.06, 2.247, 14.778], [8.517, 3.8, 16.444], [0.578, 4.906, 17.588], [5.89, 2.449, 13.445], [5.416, 8.345, 18.636], [7.542, 6.654, 13.938], [4.296, 10.094, 18.343], [7.981, 2.527, 15.819], [9.887, 4.133, 15.758], [4.546, 4.741, 16.584], [1.606, 1.284, 19.847], [2.048, 4.874, 16.057], [4.547, 9.084, 10.917], [7.552, 4.961, 16.297], [0.585, 0.955, 12.257], [4.768, 0.212, 13.076], [1.152, 1.69, 13.932], [3.137, 3.149, 16.376]]}, "structure_after_r2SCAN": {"cell_angstrom": [10.5, 10.5, 29.0], "elements": "Si O Si O Si O Si Si O O O Si O Si O O O Si O O O O Si O Si O O O O Si O O O O O O Si Si Si Si Si O O O O O Si O O O O O O O O O Si O O O Si Si O O O Si O Si O O Si Si O O Hf Hf O O Hf O Hf O O O O Hf Hf O Hf O Hf O O Hf O O O O O Hf O Hf O O O O Hf O O O O Hf O O Hf O O Hf Hf O O Hf O Hf Hf O Hf O O O Hf O O O Hf O O O O O O Hf Hf O O P Sc O Sc P Sc O Sc O O O O O O O O O Sc O O Sc", "tags": "0101000011111101111111011001100100101110100001111000001000010100110100101212211221211221122211122111212111112212111122111222121212212212221212221111111111111111111111", "positions_angstrom": [[3.743, 9.258, 7.235], [4.008, 6.168, 10.945], [0.996, 9.025, 6.394], [4.354, 6.77, 15.282], [5.669, 6.847, 7.401], [3.729, 0.395, 7.448], [1.188, 6.043, 6.074], [9.689, 3.949, 5.843], [5.548, 7.417, 12.666], [1.209, 7.641, 10.328], [7.394, 3.595, 12.534], [8.731, 1.339, 9.34], [1.856, 9.888, 10.536], [0.778, 3.982, 11.258], [6.398, 7.084, 8.826], [7.958, 8.594, 12.321], [3.521, 3.535, 10.47], [7.178, 7.132, 12.484], [0.43, 4.64, 9.814], [8.677, 2.66, 10.318], [4.876, 4.332, 12.542], [9.902, 4.207, 12.116], [3.985, 4.706, 6.196], [9.331, 1.724, 12.816], [4.936, -0.233, 11.277], [5.349, 4.508, 5.27], [6.988, 3.467, 7.103], [6.543, -0.102, 11.119], [2.807, 7.944, 12.436], [10.188, 5.199, 8.508], [9.614, 4.097, 7.47], [0.84, 9.247, 17.581], [8.946, 6.193, 8.793], [3.477, 3.138, 6.434], [2.036, 4.766, 12.045], [4.702, 2.614, 8.516], [3.561, 4.742, 11.515], [7.931, 9.547, 10.989], [4.511, 2.357, 10.05], [4.295, 1.884, 7.131], [8.857, 2.988, 11.934], [2.595, 9.152, 6.086], [4.532, 5.652, 7.446], [8.241, 4.316, 5.137], [0.747, 9.041, 8.004], [1.074, 2.418, 11.127], [1.522, 8.622, 11.656], [8.171, 8.532, 9.756], [9.009, 0.186, 10.486], [8.18, 1.117, 6.099], [0.695, 7.567, 5.727], [9.844, 1.242, 8.108], [0.072, 10.287, 5.905], [0.232, 5.026, 5.256], [0.508, 9.334, 12.619], [2.716, 5.594, 5.67], [6.854, 4.629, 5.952], [5.634, 1.477, 6.319], [7.288, 1.22, 8.51], [4.189, 0.838, 10.318], [9.772, 1.103, 6.457], [4.994, 0.695, 14.118], [5.046, 8.304, 6.898], [3.22, 8.6, 8.628], [7.475, 6.352, 11.069], [7.794, 6.974, 9.606], [6.85, 6.189, 6.462], [1.735, 8.803, 9.274], [0.929, 5.877, 7.685], [10.278, 2.436, 5.659], [4.237, 7.566, 11.748], [7.044, 1.832, 7.014], [6.227, -0.22, 14.448], [2.319, 2.444, 21.27], [4.734, 0.734, 18.007], [1.07, 5.936, 22.857], [5.173, 4.191, 23.28], [3.487, 5.938, 17.762], [2.173, 9.404, 19.124], [-0.077, 4.187, 23.283], [1.07, 2.438, 22.857], [6.307, 10.046, 17.339], [7.568, 2.438, 21.271], [9.491, 0.022, 15.636], [8.312, 3.215, 17.41], [8.982, 7.686, 21.752], [6.32, 2.439, 22.857], [5.847, 2.658, 10.964], [1.975, 2.41, 19.217], [-0.074, 7.687, 23.277], [3.732, 7.69, 21.752], [4.847, 9.44, 21.467], [3.459, 7.645, 19.612], [4.744, 4.135, 17.934], [6.015, 5.891, 17.443], [-0.075, 0.689, 23.28], [7.567, 5.942, 21.27], [8.7, 0.821, 19.351], [0.973, 4.148, 18.79], [7.583, 9.822, 15.811], [2.366, 4.192, 23.229], [6.287, 6.25, 15.371], [-0.404, 5.935, 21.467], [4.021, 1.119, 15.294], [6.295, 7.813, 19.165], [0.519, 2.099, 16.747], [7.514, 5.877, 19.085], [7.193, 7.908, 15.785], [-0.402, 2.439, 21.466], [2.317, 9.438, 21.269], [8.964, 5.959, 17.596], [8.983, 4.187, 21.754], [3.222, 2.285, 17.653], [5.828, 2.44, 17.693], [7.356, 9.565, 19.166], [8.771, 7.631, 19.636], [7.617, 0.692, 23.228], [1.069, 9.437, 22.854], [-0.439, 7.659, 18.026], [3.453, 0.69, 19.64], [6.169, 4.282, 19.383], [8.983, 0.689, 21.753], [5.175, 0.689, 23.282], [6.319, 5.94, 22.856], [7.347, 2.543, 19.19], [2.367, 7.689, 23.227], [2.045, 5.91, 19.197], [2.367, 0.69, 23.222], [8.733, 9.25, 17.664], [7.614, 4.19, 23.225], [3.732, 4.19, 21.753], [8.647, 4.186, 19.702], [7.618, 7.689, 23.229], [7.567, 9.44, 21.271], [2.731, 5.719, 15.905], [4.846, 2.439, 21.468], [2.318, 5.939, 21.27], [5.176, 7.692, 23.28], [6.118, 0.702, 19.529], [-0.406, 9.438, 21.467], [0.932, 7.59, 19.502], [3.735, 0.689, 21.751], [6.321, 9.439, 22.858], [4.846, 5.941, 21.466], [3.44, 4.139, 19.591], [5.931, 3.179, 12.419], [-0.348, 0.381, 17.681], [1.049, 6.3, 17.188], [10.012, 1.776, 14.925], [7.881, 3.238, 15.903], [-0.121, 4.416, 17.003], [5.587, 2.155, 13.461], [4.744, 7.666, 18.007], [7.488, 6.216, 13.726], [3.693, 9.422, 17.748], [7.68, 1.825, 15.419], [9.213, 3.742, 15.266], [3.881, 4.117, 15.969], [0.976, 0.697, 19.217], [1.373, 4.305, 15.51], [4.577, 8.79, 10.766], [6.769, 4.209, 15.58], [0.707, 0.878, 12.303], [4.326, 0.072, 12.751], [1.303, 1.578, 14.038], [2.427, 2.49, 15.695]]}, "run_times": ["melt and quench of 2 cells with the learned potential PET-MAD, 64 runs (166 atoms): 2,189 to 5,757 s each on 4 vCPUs (AMD EPYC, Intel Xeon).", "r²SCAN relaxation, 128 runs (166 atoms): 149 to 872 s each on 16 vCPUs (AMD EPYC, Intel Xeon).", "HSE06 single point, 4 runs (166 atoms): 520 to 951 s each on 16 vCPUs (AMD EPYC, Intel Xeon)."]}